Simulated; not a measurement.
{"formula": "MnPd3O8", "space_group": "R-3m", "property": "band gap and magnetic moments under pressure", "method": {"name": "r²SCAN, from cells of slightly less and more volume with the shape and atoms relaxed, at 0 K", "program": "dft", "known_error": "In our tests of r²SCAN on nine mostly stiff crystals without moments, the gap's dE/d ln V was on average 1.0 eV from the measured one and its dE/dP 7 meV per GPa, though a soft crystal's error per GPa can be many times that, and those tests say nothing of a magnet's slopes."}, "notes": ["The remaining notes are on the crystal's structure and ground state.", "r²SCAN can choose the wrong magnetic order, or give one to a crystal that really has none."], "caution": "Some of these results are doubtful; see the notes after them.", "structure": {"cell": {"a": 6.061, "c": 14.107}, "sites": [["Mn", "3a", 0, 0, 0], ["Pd", "9d", 0.5, 0, 0.5], ["O", "6c", 0, 0, 0.2365], ["O", "18h", 0.1422, 0.8578, 0.0836]], "relaxed_in": "r²SCAN", "starting_structure": "a calculated one, made by putting other elements into a structure from the Materials Project or the Crystallography Open Database and relaxing it with the learned potential PET-OMat"}, "values": {"gap_slope_with_pressure_meV_per_GPa": null, "gap_slope_with_log_volume_eV": null, "least_direct_gap_slope_with_log_volume_eV": -2.21, "log_moment_slope_with_log_volume": 0.26, "hydrostatic_bulk_modulus_GPa": 96.1}, "ground_state": {"method": "r²SCAN", "program": "dft", "energy_above_hull_meV_per_atom": 45, "band_gap_eV": 1.81, "magnetic_order": "antiferromagnetic"}, "notes_on_the_results": {"notes": ["With 2% less and more volume (steps of 0.02 in ln V), and the shape and atoms relaxed, in the same magnetic order, the pressure changes by +1.98 and −1.86 GPa, which is a bulk modulus of 96.1 GPa. Each 1% of volume changes a by 0.33% and c by 0.33%.", "The r²SCAN gap changes by +22 meV when squeezed and by −43 meV when stretched. Those make no single slope, as the top of the valence bands moves to another k-point when stretched. The squeezed side alone gives a dE/d ln V of −1.12 eV and the stretched side −2.14, and neither counts as a result.", "The least direct gap changes by +44 meV when squeezed and by −45 meV when stretched, so its dE/d ln V is −2.21 eV and its dE/dP is 23.0 meV per GPa.", "The integral of the spin density's size, which is 0.28 μB per atom, changes by −0.47% when squeezed and by +0.57% when stretched, so d ln m/d ln V is 0.26.", "The remaining notes are on the crystal's structure and ground state.", "Without a U, the gap in r²SCAN of a compound with moments on an open d shell can be several times too narrow."]}, "run_times": {"this_property": ["r²SCAN relaxation in a fixed cell, 5 runs (24 atoms, 196 k-points, spin-polarised): from 19 s (1 step) to 35 s (4 steps) on 16 vCPUs (AMD EPYC), summing to 2.3 min.", "r²SCAN single point with band energies, 3 runs (24 atoms, 196 k-points, bands at 23 k-points, spin-polarised): 15 to 17 s each on 16 vCPUs (AMD EPYC), summing to 49 s.", "Together these used 50 vCPU-minutes."]}}